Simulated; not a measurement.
{"formula": "K2PuBr6", "space_group": "C2/m", "property": "altermagnetism and spin splitting", "method": {"name": "r²SCAN+U (U = 1 eV on Pu)", "program": "dft", "known_error": "Its classing of a given order agreed with a second analysis for all 137 antiferromagnets in our tests, so it is as sure as the calculated order and structure."}, "notes": ["The values leave out spin–orbit coupling.", "The remaining notes are on the crystal's structure and ground state.", "The moments on plutonium are the spins alone, without the orbital moment, which opposes the spin and is usually as large or larger. The real moments on plutonium, and their order, may be quite different, or they may vanish.", "r²SCAN+U can choose the wrong magnetic order, or give one to a crystal that really has none."], "structure": {"cell": {"a": 13.157, "b": 7.59, "c": 7.815, "beta": 123.87}, "sites": [["K", "4i", 0.2367, 0, 0.7181], ["Pu", "2a", 0, 0, 0], ["Br", "4i", 0.2465, 0, 0.1523], ["Br", "8j", 0.0503, 0.2498, 0.2948]], "relaxed_in": "r²SCAN+U (U = 1 eV on Pu)", "starting_structure": "a calculated one, made by putting other elements into a structure from the Materials Project or the Crystallography Open Database and relaxing it with the learned potential PET-OMat"}, "values": {"is_altermagnet": false, "largest_spin_moment_within_a_sphere_μB": 4.03}, "ground_state": {"method": "r²SCAN+U", "program": "dft", "energy_above_hull_meV_per_atom": 13, "magnetic_order": "antiferromagnetic"}, "notes_on_the_results": {"notes": ["In the calculated order, spins are opposed in 2/3 of the Pu–Pu pairs at 7.59 Å and in none at 7.81 Å. The real crystal's pattern can be another.", "It isn't an altermagnet, since a translation takes one spin's atoms to the other's, which makes the two spins' bands the same at every k-point. None of the orders that were searched is one.", "The remaining notes are on the crystal's structure and ground state.", "The crystal lies 13 meV per atom above another structure of this formula, one from Alexandria in space group P2_1/c.", "The spins lie 7.6 Å or more apart and hardly couple, so they would be paramagnetic at all but the lowest temperatures."]}}